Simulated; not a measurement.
{"formula": "Ti3AuO", "space_group": "Pm-3m", "property": "Bader charges", "method": {"name": "r²SCAN, with Bader's analysis of the density", "program": "our DFT code", "known_error": "In our tests on over 100 crystals, our DFT code's and VASP's mean charges of an element differed by 0.01 e in the median, and by about 0.3 e at most, in perchlorates, where our DFT code's match a calculation with all the electrons."}, "notes": ["A Bader charge is not an oxidation state: in a salt it's usually smaller, and in an alloy it also counts how the atoms share the space.", "Our own script averages the atoms' charges, and gives any maximum of the density on a bond between two like atoms of a non-metal or metalloid to those atoms.", "Electrons between the atoms, as in an electride, count as an atom's unless the density has a maximum there.", "The values leave out spin–orbit coupling.", "The remaining notes are on the crystal's structure and ground state.", "r²SCAN can give a metal moments that are too large, or that the real one lacks, and can choose the wrong order."], "values": {"mean_charges_e": {"Ti": 1.31, "Au": -2.38, "O": -1.56}, "mean_basin_volumes_Å3": {"Ti": 10.7, "Au": 28.1, "O": 9.6}}, "structure": {"cell": {"a": 4.115}, "sites": [["Ti", "3c", 0, 0.5, 0.5], ["Au", "1a", 0, 0, 0], ["O", "1b", 0.5, 0.5, 0.5]], "relaxed_in": "r²SCAN", "starting_structure": "a calculated one, made by putting other elements into a structure from the Materials Project or the Crystallography Open Database and relaxing it with the learned potential PET-OMat"}, "ground_state": {"method": "r²SCAN", "program": "our DFT code", "energy_above_hull_meV_per_atom": 0, "magnetic_order": "ferromagnetic"}, "run_times": {"this_property": ["Our DFT code, r²SCAN single point with Bader charges (5 atoms, 12×12×12 k-mesh, spin-polarised): 22 s on 4 vCPUs (AMD EPYC)."]}}